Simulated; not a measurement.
{"material": "amorphous SiO₂/largely crystalline HfO₂ with an oxide layer of 50% Dy and 50% Pr", "family": "dipole layers between amorphous silica and largely crystalline hafnia", "design": {"dopant": "Pr", "codopant": "Dy", "share": 50}, "added_cations_1e14_per_cm2": {"Dy": 3.63, "Pr": 3.63}, "method": "Learned potentials made this structure. NEP89 quenched the two films, and PET-MAD relaxed them, and then, with every mass set to 25 u, melted the middle of the stack at 5000 K, held it at 3200 K for 4.5 ps, cooled it to 1400 K in 9 ps and then to 100 K, and relaxed it. r²SCAN in our DFT code at 500 eV (PAW, Γ point, dipole correction) then relaxed it for up to 12 steps, towards 0.12 eV/Å. Atoms tagged 0 stayed where the potentials put them, and those tagged 2 moved as one body. The undoped stacks' and crystalline oxides' values were calculated beforehand in our DFT code, with the same PAW files. A threshold shift is the vacuum step of a blank, which is the same stack with a layer of HfO₂, less this stack's. The learned potential is poor for open 4f shells, so it melted Y in place of Dy, and only the DFT relaxation tells the two apart. There Dy is trivalent, with its 4f electrons held in the core, so their levels are left out of the gap. The learned potential is poor for open 4f shells, so it melted La in place of Pr, and only the DFT relaxation tells the two apart. There Pr is trivalent, with its 4f electrons held in the core, so their levels are left out of the gap.", "check_against_measurements": "This method missed its check: for six elements, differences between mean shifts were 0.32 V off, where 0.25 was allowed and predicting no change gives 0.44. That supports a large change's direction, and not its size. The other quantities are unchecked. Measured with Dy alone, in other stacks: about −0.25 V from a 1 nm cap, of which an unknown share reached the interface (Van Elshocht et al., Journal of Vacuum Science and Technology B 27, 209, 2009). No measured shift was compared for Pr.", "limits": "There is no silicon channel, gate metal or fixed charge, and the layer was put at the interface by hand. The potentials have no explicit long-range electrostatics. PET-MAD's energies favour large dipoles more than r²SCAN's do, so it probably exaggerates differences between layers. The slab's free faces can set its gap. The melt's height is fixed by an assumed volume for each oxide, which the added thickness mostly repeats.", "note": "This is one small glass. Its step scatters from glass to glass by 0.6 to 1.2 V, depending on the layer, so only the mean of many is a prediction. A state's shares are as our DFT code divides it among the atoms, and another division would give other shares.", "caution": "Some of these results are doubtful; see the notes after them.", "zero_of_the_shifts": "The blank only adds HfO₂ to HfO₂, which should shift nothing, yet its vacuum step lies 0.26 ± 0.05 V from that of the stack with no layer, for an unknown cause. So the zero of these shifts is unsure by about that much, and those from the blank were mostly more negative than the measured ones.", "threshold_shift_of_all_cells_V": {"mean": -0.549, "standard_error": 0.068, "cells": 128, "mean_from_the_stack_with_no_layer": -0.284}, "r2SCAN": {"vacuum_step_hafnia_less_silica_eV": -1.239, "slab_gap_eV": 4.439, "highest_filled_state_shares": {"O": 0.95, "Si": 0.01, "Hf": 0.02, "Pr": 0.01, "Dy": 0.02}, "lowest_empty_state_shares": {"O": 0.4, "Si": 0.0, "Hf": 0.6, "Pr": 0.0, "Dy": 0.0}, "threshold_shift_V": -0.764, "largest_force_left_eV_per_angstrom": 0.109, "dopants": {"Dy": {"effective_coordination_number": 5.24, "oxygen_bond_angstrom": 2.237, "share_of_its_oxygens_on_Si": 0.52, "share_of_its_oxygens_on_Hf": 0.57}, "Pr": {"effective_coordination_number": 5.83, "oxygen_bond_angstrom": 2.428, "share_of_its_oxygens_on_Si": 0.57, "share_of_its_oxygens_on_Hf": 0.57}}, "Si_O_Si_bridges": 40, "oxygens_on_one_Si": 16, "O_O_bonds": 0}, "structure_from_the_learned_potentials": {"cell_angstrom": [10.5, 10.5, 30.0], "elements": "O O Si O Si Si Si O O O O Si O O O O O O O Si O Si O Si O Si Si O O Si O Si O O O O O Si O O Si O Si Si O O Si O O O O Si Si O O O Si O Si O O O O O O O O Si O Si Si O Hf O O Hf O Hf O O Hf O Hf O O O O O Hf Hf O O Hf O O O O Hf O O Hf O O O O O O O Hf Hf O O O O Hf O Hf O Hf Hf O O Hf Hf Hf O O Hf O O Hf O Hf O O O O Hf O Hf O O O O O Pr O O O Pr Pr Dy O O Dy O Dy Dy O O O O O Pr", "tags": "01110001101101101001010101101101101111000100010111111011000110001001110122111111122221211221121121211211112212212122222112221121222221112211212111111111111111111111", "positions_angstrom": [[1.367, 3.552, 9.173], [3.428, 5.029, 10.21], [6.796, 4.981, 9.714], [5.203, 4.148, 17.578], [2.68, 0.043, 7.378], [1.785, 3.06, 7.677], [7.221, 2.867, 6.062], [6.709, 9.03, 11.559], [9.092, 9.995, 11.051], [1.906, 1.447, 7.61], [3.209, 7.238, 15.095], [4.294, 6.175, 11.001], [5.672, 4.278, 8.765], [9.772, 1.596, 18.778], [5.796, 8.696, 14.082], [3.459, 10.0, 8.724], [8.357, 8.359, 16.142], [0.466, 3.497, 6.752], [2.461, 7.602, 8.704], [0.679, 2.199, 11.842], [6.526, 1.433, 5.661], [1.116, 10.234, 13.553], [8.234, 2.994, 7.414], [7.53, 10.113, 10.664], [9.153, 5.465, 6.684], [7.07, 8.934, 13.14], [2.532, 2.58, 17.308], [6.089, 9.77, 6.895], [6.994, 1.049, 11.196], [6.83, 1.337, 12.804], [8.081, 5.749, 9.002], [0.176, 10.065, 10.79], [9.816, 3.053, 11.748], [5.876, 3.805, 6.275], [0.727, 1.31, 13.222], [0.998, 9.408, 12.055], [5.875, 5.984, 10.645], [1.917, 4.433, 10.515], [10.291, 7.312, 7.997], [7.688, 7.738, 7.472], [4.943, 3.433, 7.586], [6.445, 9.498, 19.223], [8.811, 6.591, 7.805], [9.366, 3.856, 6.532], [3.839, 0.305, 6.23], [3.832, 7.784, 10.748], [5.399, 0.698, 6.627], [1.919, 3.213, 11.646], [8.612, 5.211, 12.632], [8.182, 7.772, 13.235], [0.046, 9.438, 14.432], [8.716, 6.332, 13.805], [8.39, 3.735, 12.029], [5.242, 8.067, 8.685], [7.484, 3.893, 10.701], [10.258, 6.484, 14.303], [3.756, 8.474, 9.256], [8.5, 3.417, 5.142], [6.584, 8.789, 8.062], [1.166, 5.685, 11.217], [7.637, 2.722, 13.09], [1.533, 9.385, 7.082], [3.312, 3.668, 7.375], [7.314, 9.8, 9.111], [3.018, 1.038, 17.365], [0.505, 9.265, 9.474], [5.182, 1.82, 7.817], [10.186, 1.9, 17.218], [7.654, 10.491, 13.544], [4.883, 3.252, 16.255], [1.046, 8.33, 8.26], [0.654, 1.095, 10.647], [8.462, 9.596, 23.323], [4.964, 0.532, 24.85], [1.447, 8.608, 17.142], [5.024, 0.508, 18.324], [1.512, 4.079, 21.14], [5.346, 5.759, 18.821], [8.322, 9.5, 21.182], [4.944, 9.227, 21.276], [10.211, 2.717, 20.718], [10.209, 5.464, 23.042], [1.457, 4.345, 23.327], [3.212, 0.208, 23.039], [3.21, 5.455, 23.032], [3.55, 8.989, 18.868], [10.212, 0.213, 23.031], [5.254, 6.879, 17.097], [3.026, 7.463, 17.115], [6.711, 6.931, 24.424], [1.459, 0.53, 24.852], [1.32, 1.509, 20.64], [6.798, 8.525, 17.361], [1.457, 2.972, 24.802], [2.851, 3.307, 18.749], [10.041, 4.053, 19.255], [4.956, 2.974, 24.805], [8.746, 5.603, 19.563], [3.209, 2.93, 22.845], [5.181, 6.735, 20.677], [6.824, 3.034, 20.673], [8.458, 5.784, 24.858], [1.645, 6.021, 17.0], [1.543, 8.894, 20.987], [3.317, 6.389, 19.068], [0.2, 0.48, 16.701], [10.21, 8.187, 22.845], [6.71, 8.185, 22.841], [6.692, 8.112, 20.756], [10.211, 6.934, 24.43], [4.96, 5.782, 24.847], [4.915, 3.722, 21.042], [10.212, 2.937, 22.844], [8.488, 4.205, 21.244], [3.211, 6.929, 24.42], [3.21, 8.181, 22.836], [10.212, 1.68, 24.425], [6.712, 0.212, 23.034], [6.711, 1.678, 24.429], [3.074, 2.618, 20.729], [8.439, 1.675, 20.905], [8.462, 0.53, 24.851], [1.46, 9.595, 23.323], [3.211, 1.678, 24.43], [10.063, 8.223, 20.744], [7.018, 4.495, 19.218], [8.46, 8.226, 24.797], [3.488, 8.031, 20.616], [4.96, 8.223, 24.794], [8.462, 2.972, 24.799], [4.96, 4.341, 23.326], [6.711, 5.46, 23.035], [8.461, 4.347, 23.329], [9.061, 5.786, 17.524], [6.514, 1.643, 19.224], [8.424, 6.968, 21.032], [1.463, 8.224, 24.796], [4.962, 9.595, 23.323], [5.123, 9.532, 16.79], [8.21, 0.269, 19.4], [1.463, 5.783, 24.853], [3.933, 1.057, 19.89], [6.706, 2.933, 22.848], [8.988, 2.33, 16.234], [3.951, 6.072, 12.577], [5.214, 6.298, 14.539], [5.372, 1.716, 16.522], [0.95, 2.932, 17.156], [5.386, 1.254, 13.42], [7.711, 4.198, 16.567], [1.482, 10.283, 18.782], [8.933, 10.436, 15.541], [2.626, 10.04, 14.007], [5.687, 4.018, 15.106], [4.499, 10.493, 14.9], [9.758, 9.373, 19.138], [10.317, 7.256, 16.456], [1.444, 5.076, 18.913], [3.266, 3.271, 16.04], [7.695, 10.462, 17.397], [0.109, 6.663, 19.679], [7.057, 7.057, 18.876], [7.691, 5.863, 14.953], [1.745, 7.065, 12.988]]}, "structure_after_r2SCAN": {"cell_angstrom": [10.5, 10.5, 30.0], "elements": "O O Si O Si Si Si O O O O Si O O O O O O O Si O Si O Si O Si Si O O Si O Si O O O O O Si O O Si O Si Si O O Si O O O O Si Si O O O Si O Si O O O O O O O O Si O Si Si O Hf O O Hf O Hf O O Hf O Hf O O O O O Hf Hf O O Hf O O O O Hf O O Hf O O O O O O O Hf Hf O O O O Hf O Hf O Hf Hf O O Hf Hf Hf O O Hf O O Hf O Hf O O O O Hf O Hf O O O O O Pr O O O Pr Pr Dy O O Dy O Dy Dy O O O O O Pr", "tags": "01110001101101101001010101101101101111000100010111111011000110001001110122111111122221211221121121211211112212212122222112221121222221112211212111111111111111111111", "positions_angstrom": [[1.367, 3.552, 9.173], [3.425, 5.01, 10.224], [6.793, 4.981, 9.718], [5.141, 4.149, 17.43], [2.68, 0.043, 7.378], [1.785, 3.06, 7.677], [7.221, 2.867, 6.062], [6.651, 9.04, 11.546], [9.075, 9.941, 11.062], [1.906, 1.447, 7.61], [3.069, 7.213, 15.04], [4.276, 6.173, 11.002], [5.672, 4.278, 8.765], [9.646, 1.581, 18.746], [5.761, 8.664, 14.074], [3.459, 10.0, 8.724], [8.254, 8.371, 16.084], [0.466, 3.497, 6.752], [2.461, 7.602, 8.704], [0.664, 2.17, 11.839], [6.526, 1.433, 5.661], [1.072, 10.208, 13.563], [8.234, 2.994, 7.414], [7.519, 10.098, 10.664], [9.153, 5.465, 6.684], [7.029, 8.916, 13.12], [2.444, 2.605, 17.304], [6.089, 9.77, 6.895], [7.011, 1.049, 11.172], [6.815, 1.324, 12.775], [8.081, 5.749, 9.002], [0.156, 10.033, 10.801], [9.808, 3.031, 11.719], [5.876, 3.805, 6.275], [0.678, 1.279, 13.223], [0.954, 9.362, 12.074], [5.864, 5.979, 10.649], [1.914, 4.41, 10.534], [10.291, 7.312, 7.997], [7.688, 7.738, 7.472], [4.943, 3.433, 7.586], [6.311, 9.487, 19.155], [8.811, 6.591, 7.805], [9.366, 3.856, 6.532], [3.839, 0.305, 6.23], [3.829, 7.785, 10.744], [5.399, 0.698, 6.627], [1.919, 3.166, 11.642], [8.593, 5.184, 12.599], [8.135, 7.751, 13.175], [0.01, 9.417, 14.452], [8.648, 6.312, 13.76], [8.381, 3.705, 12.005], [5.242, 8.067, 8.685], [7.472, 3.871, 10.681], [10.183, 6.479, 14.274], [3.756, 8.474, 9.256], [8.5, 3.417, 5.142], [6.584, 8.789, 8.062], [1.16, 5.651, 11.235], [7.634, 2.699, 13.076], [1.533, 9.385, 7.082], [3.312, 3.668, 7.375], [7.314, 9.8, 9.111], [2.893, 1.06, 17.391], [0.505, 9.265, 9.474], [5.182, 1.82, 7.817], [10.092, 1.944, 17.212], [7.612, 10.47, 13.528], [4.754, 3.237, 16.131], [1.046, 8.33, 8.26], [0.644, 1.057, 10.656], [8.314, 9.524, 23.259], [4.816, 0.46, 24.786], [1.296, 8.58, 17.102], [4.874, 0.485, 18.29], [1.362, 4.045, 21.08], [5.206, 5.746, 18.733], [8.175, 9.463, 21.117], [4.806, 9.18, 21.208], [10.07, 2.69, 20.656], [10.061, 5.392, 22.977], [1.309, 4.273, 23.263], [3.064, 0.136, 22.974], [3.062, 5.384, 22.968], [3.418, 8.993, 18.806], [10.064, 0.141, 22.966], [5.114, 6.877, 17.015], [2.872, 7.451, 17.056], [6.563, 6.86, 24.359], [1.311, 0.458, 24.787], [1.191, 1.501, 20.535], [6.686, 8.529, 17.297], [1.309, 2.9, 24.737], [2.822, 3.36, 18.714], [9.891, 4.031, 19.201], [4.808, 2.902, 24.741], [8.602, 5.576, 19.496], [3.061, 2.858, 22.781], [5.048, 6.703, 20.588], [6.678, 3.008, 20.606], [8.31, 5.712, 24.793], [1.507, 6.002, 16.934], [1.404, 8.864, 20.914], [3.173, 6.381, 18.997], [0.145, 0.545, 16.674], [10.062, 8.115, 22.78], [6.562, 8.113, 22.776], [6.553, 8.081, 20.686], [10.063, 6.862, 24.365], [4.813, 5.71, 24.782], [4.784, 3.703, 21.011], [10.064, 2.865, 22.779], [8.341, 4.171, 21.177], [3.064, 6.857, 24.356], [3.063, 8.11, 22.772], [10.064, 1.608, 24.361], [6.564, 0.141, 22.969], [6.564, 1.606, 24.364], [2.944, 2.602, 20.676], [8.291, 1.646, 20.858], [8.314, 0.459, 24.787], [1.313, 9.524, 23.258], [3.063, 1.607, 24.365], [9.929, 8.192, 20.671], [6.868, 4.473, 19.147], [8.312, 8.154, 24.732], [3.35, 8.001, 20.538], [4.812, 8.152, 24.73], [8.315, 2.9, 24.734], [4.812, 4.269, 23.262], [6.564, 5.388, 22.971], [8.313, 4.276, 23.264], [8.922, 5.758, 17.462], [6.377, 1.627, 19.152], [8.286, 6.939, 20.958], [1.315, 8.152, 24.731], [4.814, 9.523, 23.258], [5.014, 9.534, 16.736], [8.079, 0.253, 19.354], [1.315, 5.711, 24.788], [3.818, 1.04, 19.879], [6.558, 2.862, 22.784], [8.893, 2.372, 16.232], [3.922, 6.082, 12.575], [5.135, 6.304, 14.534], [5.221, 1.7, 16.423], [0.858, 2.982, 17.213], [5.352, 1.253, 13.344], [7.543, 4.186, 16.516], [1.353, 10.266, 18.737], [8.884, 10.438, 15.53], [2.59, 10.012, 13.984], [5.546, 3.993, 14.968], [4.472, 10.494, 14.827], [9.635, 9.365, 19.084], [10.183, 7.235, 16.408], [1.292, 5.046, 18.839], [3.129, 3.272, 15.994], [7.604, 10.45, 17.344], [-0.028, 6.644, 19.595], [6.918, 7.04, 18.794], [7.593, 5.854, 14.888], [1.694, 7.071, 13.01]]}, "notes_on_the_results": {"known_limit": "Where our DFT code holds a lanthanide's 4f shell in the core, it uses pslibrary's PAW files with an added f projector. That projector was set by agreement with VASP, so a repeat in VASP isn't wholly independent. "}, "run_times": ["melt and quench of 2 cells with the learned potential PET-MAD, 64 runs (164 atoms): 3,172 to 6,674 s each on 4 vCPUs (AMD EPYC, Intel Xeon).", "r²SCAN relaxation in our DFT code, 128 runs (164 atoms): 151 to 1,107 s each on 16 vCPUs (AMD EPYC, Intel Xeon).", "HSE06 single point in our DFT code, 4 runs (164 atoms): 592 to 872 s each on 16 vCPUs (AMD EPYC, Intel Xeon)."]}